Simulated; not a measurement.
{"material": "amorphous As₂₆S₇₄", "nominal_atomic_percent": {"As": 26.0, "S": 74.0}, "how_its_cells_were_made": "A learned potential (a NEP) cooled 6 melts of about 100 atoms (starting temperature 1200 K) at 0.7 K/ps, under 0.3 GPa, and another, PET-MAD, annealed them. VASP, in r²SCAN+rVV10 without spin, then relaxed each glass's atoms and volume at 0 K. The melts were cooled under a load, which was chosen to bring six trial glasses near their measured densities. So fast a quench leaves more disorder than a real glass has, and the composition may really crystallise or unmix.", "cell": "Number 5 of 6. One cell's values scatter about the glass's.", "atoms_in_the_cell": {"As": 26, "S": 74}, "structure": {"method": "A learned potential's quench, last relaxed in r²SCAN+rVV10 by our DFT code.", "cubic_cell_side_angstrom": 13.814, "positions_angstrom": {"As": [[6.16, 1.19, 10.83], [7.52, 11.9, 9.24], [5.62, 13.0, 6.71], [10.92, 9.43, 3.84], [8.8, 2.75, 9.9], [3.77, 7.78, 12.32], [12.8, 3.5, 10.07], [5.41, 5.18, 8.7], [10.35, 7.95, 0.26], [4.42, 10.51, 0.3], [11.52, 13.46, 2.51], [7.86, 9.81, 3.59], [10.09, 5.27, 12.38], [2.13, 2.91, 12.22], [4.08, 4.78, 3.26], [13.06, 9.95, 8.57], [2.51, 11.53, 5.63], [0.09, 11.05, 3.39], [3.21, 6.61, 1.73], [6.87, 6.44, 4.12], [8.51, 10.03, 12.06], [12.5, 3.02, 13.26], [2.55, 5.65, 9.87], [12.5, 6.69, 2.47], [12.29, 12.67, 11.75], [12.81, 6.74, 9.78]], "S": [[12.92, 11.96, 1.56], [10.11, 5.77, 0.85], [7.09, 6.99, 11.38], [1.74, 1.52, 10.4], [3.93, 1.85, 13.16], [9.26, 9.46, 5.36], [1.22, 9.01, 7.88], [4.03, 7.02, 8.75], [12.04, 10.41, 11.83], [11.26, 5.1, 9.4], [1.84, 12.0, 8.98], [7.94, 7.71, 2.6], [9.62, 10.6, 2.35], [13.7, 9.82, 10.8], [12.15, 11.04, 4.86], [3.89, 11.93, 12.39], [12.62, 8.15, 0.79], [7.52, 6.02, 8.34], [2.48, 3.31, 2.44], [8.76, 12.42, 7.34], [3.0, 4.32, 6.78], [3.3, 1.86, 9.09], [5.36, 2.91, 12.14], [10.42, 12.74, 13.06], [11.67, 1.93, 8.06], [9.66, 1.7, 8.02], [6.86, 11.79, 0.63], [2.58, 9.02, 13.75], [0.65, 5.6, 8.61], [6.07, 8.08, 5.51], [2.62, 2.33, 7.19], [10.71, 0.5, 0.5], [0.41, 6.46, 5.28], [0.43, 7.73, 3.65], [0.75, 4.08, 3.13], [7.51, 12.11, 5.77], [13.39, 4.69, 12.04], [8.26, 9.81, 9.82], [7.75, 5.25, 12.2], [5.62, 11.28, 8.25], [1.81, 7.01, 11.51], [9.69, 2.54, 3.1], [2.66, 13.01, 7.36], [8.78, 5.98, 5.27], [11.02, 3.35, 4.43], [10.5, 7.4, 11.83], [5.04, 4.48, 6.52], [1.1, 12.82, 4.42], [13.04, 1.31, 2.83], [4.1, 7.99, 4.89], [0.61, 1.76, 13.45], [4.54, 12.23, 4.85], [8.19, 4.79, 6.81], [6.78, 2.29, 8.91], [12.42, 1.81, 4.72], [5.68, 3.64, 2.1], [4.59, 6.19, 0.04], [4.04, 8.49, 2.9], [2.59, 10.11, 9.0], [7.08, 11.79, 12.44], [12.46, 13.75, 8.36], [8.34, 1.21, 11.5], [0.08, 5.16, 1.48], [6.98, 8.43, 12.85], [11.28, 12.75, 9.64], [8.6, 1.07, 4.06], [5.54, 1.89, 3.2], [6.88, 1.98, 4.76], [2.55, 13.27, 1.02], [2.02, 12.52, 13.01], [3.12, 11.51, 1.92], [11.55, 2.07, 11.37], [11.82, 8.1, 8.24], [12.41, 5.98, 5.77]]}}, "density": {"method": "The volume that VASP's r²SCAN+rVV10 gave after the learned potential's quench.", "known_error": "It was about 4% under the measured density in 32 chalcogenide glasses and films.", "g_per_cm3": 2.72}, "thermal_conductivity": {"method": "Calculated by the harmonic theory of Allen and Feldman, in r²SCAN+rVV10 without spin, by our plane-wave PAW DFT code. That relaxed the cell's atoms again at its volume, to 0.003 eV/Å, and found its force constants by perturbation theory, at 300 eV and Γ. They were interpolated to 4×4×4 wavevectors. The long-ranged forces of the Born charges are left out in this cell, where the filled and empty levels at that k-point, which may be a defect's, lie within 0.5 eV, and the levels there are smeared by 0.05 eV. A mode's diffusivity sums its couplings to the others by the heat flux, and we gave that sum's delta function a Gaussian's standard deviation of 0.57 meV, which is four spacings of the lower half of the modes. The modes have Bose–Einstein statistics, and the structure is frozen at every temperature. Anharmonicity, the long free paths of sound waves, any electrons' heat and a film's interfaces are left out.", "known_error": "It usually reads low, and it failed its check on changes. For about 35 chalcogenide glasses and films at room temperature, it gave a median of about 0.75 of the measured value, and 0.6 to 1.15 for eight in ten. Most bulk selenides read about 0.7, as did Ge₂Sb₂Te₅, the best-measured film, while one laboratory's films and two Te-rich glasses mostly read high. It followed the changes among bulk Ge–Ga–Se glasses, but among like tellurides it did worse than assuming none. Other temperatures are unchecked, and many such glasses soften or crystallise below 600 K.", "at_300_k_w_per_m_k": 0.168, "along_x_y_and_z_at_300_k_w_per_m_k": [0.197, 0.161, 0.146], "by_temperature_w_per_m_k": {"100 K": 0.146, "150 K": 0.158, "200 K": 0.163, "250 K": 0.166, "300 K": 0.168, "400 K": 0.17, "500 K": 0.171, "600 K": 0.171}}, "run_times": ["r²SCAN+rVV10 relaxation, perturbation theory and Allen–Feldman sums in our DFT code (100 atoms): 541 s on 16 vCPUs (AMD EPYC)."]}